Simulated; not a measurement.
{"formula": "CoPtB", "space_group": "Fdd2", "property": "plasma frequency and Fermi velocity", "method": {"name": "r²SCAN", "program": "The DFT code and BoltzTraP2 26.3.1", "known_error": "In our tests on 28 metals, its plasma frequencies missed the measured ones by 13% in the median and were mostly too high, most of all in the magnets Fe and FeSn, at 1.7 and 2.6 times the measured."}, "notes": ["BoltzTraP2 interpolated the bands from 264 irreducible k-points. The sums over the Fermi surface are at 300 K, without spin–orbit coupling. The plasma frequency is Drude's, unscreened. All electrons are taken to have one mean free path λ, which isn't calculated. Correlations that make electrons heavier are left out.", "These are the figures of the magnetic order that is given, and can change much with that order.", "The remaining notes are on the crystal's structure and ground state.", "r²SCAN puts the magnetic metals Cr, Fe and Co too low in energy beside many of their compounds, so one that has been made can seem unstable, most of all where that element is among its competing phases.", "r²SCAN can give a metal moments that are too large, or that the real one lacks, and can choose the wrong order."], "structure": {"cell": {"a": 8.4, "b": 9.861, "c": 6.357}, "sites": [["Co", "16b", 0.0189, 0.1257, 0], ["Pt", "16b", 0.0705, 0.1255, 0.5747], ["B", "16b", 0.0607, 0.2303, 0.2741]], "relaxed_in": "r²SCAN", "starting_structure": "a guess, made by putting other elements into a structure that a learned potential had relaxed, and scaling its cell"}, "values": {"plasma_frequency_eV": 2.91, "rms_fermi_velocity_1e5_m_per_s": 2.6, "resistivity_times_mean_free_path_1e-16_ohm_m2": 18.5, "lowest_plasma_frequency_eV": 2.86, "highest_plasma_frequency_eV": 2.99, "resistivity_times_mean_free_path_along_best_axis_1e-16_ohm_m2": 16.7, "resistivity_times_mean_free_path_along_worst_axis_1e-16_ohm_m2": 22.5, "spin_polarisation_of_current_percent": 50}, "ground_state": {"method": "r²SCAN", "program": "dft", "energy_above_hull_meV_per_atom": 111, "magnetic_order": "ferromagnetic"}, "notes_on_the_results": {"notes": ["The plasma frequency is 2.99 eV along c, 2.87 along a and 2.86 along b, with a root mean square of 2.91.", "The resistivity times λ is 16.7 × 10⁻¹⁶ Ω m² along c, 17.4 along a and 22.5 along b, with a harmonic mean of 18.5.", "The mean plasma frequency is 2.52 eV for the majority spin and 1.45 eV for the minority spin, which add in squares. In these sums the two spins have 0.15 and 0.37 states per eV and atom, with root-mean-square velocities of 4.15 and 1.55 × 10⁵ m/s. With one relaxation time, the current's spin polarisation is 50%, in favour of the majority spin."]}, "run_times": {"this_property": ["r²SCAN single point with band energies, 3 runs (12 atoms, 720 k-points, spin-polarised): from 31 s (bands at 106 k-points) to 62 s (bands at 320 k-points) on 16 vCPUs (AMD EPYC), summing to 2.4 min.", "BoltzTraP2, band interpolation and Boltzmann transport, 2 runs (12 atoms, 15 bands): 9 s (106 irreducible k-points) and 9 s (264 irreducible k-points) on 4 vCPUs (AMD EPYC).", "Together these used 39 vCPU-minutes."]}}